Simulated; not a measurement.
{"formula": "Ca2Co2AlC", "space_group": "Immm", "property": "plasma frequency and Fermi velocity", "method": {"name": "r²SCAN", "program": "The DFT code and BoltzTraP2 26.3.1", "known_error": "In our tests on 28 metals, its plasma frequencies missed the measured ones by 13% in the median and were mostly too high, most of all in the magnets Fe and FeSn, at 1.7 and 2.6 times the measured."}, "notes": ["BoltzTraP2 interpolated the bands from 788 irreducible k-points. The sums over the Fermi surface are at 300 K, without spin–orbit coupling. The plasma frequency is Drude's, unscreened. All electrons are taken to have one mean free path λ, which isn't calculated. Correlations that make electrons heavier are left out.", "These are the figures of the magnetic order that is given, and can change much with that order.", "The remaining notes are on the crystal's structure and ground state.", "r²SCAN puts the magnetic metals Cr, Fe and Co too low in energy beside many of their compounds, so one that has been made can seem unstable, most of all where that element is among its competing phases.", "r²SCAN can give a metal moments that are too large, or that the real one lacks, and can choose the wrong order."], "structure": {"cell": {"a": 4.056, "b": 6.035, "c": 8.842}, "sites": [["Ca", "4i", 0, 0, 0.3127], ["Co", "4g", 0, 0.2068, 0], ["Al", "2b", 0, 0.5, 0.5], ["C", "2d", 0.5, 0, 0.5]], "relaxed_in": "r²SCAN", "starting_structure": "a calculated one, made by putting other elements into a structure from the Materials Project or the Crystallography Open Database and relaxing it with the learned potential PET-OMat"}, "values": {"plasma_frequency_eV": 2.62, "rms_fermi_velocity_1e5_m_per_s": 3.02, "resistivity_times_mean_free_path_1e-16_ohm_m2": 24.1, "lowest_plasma_frequency_eV": 0.84, "highest_plasma_frequency_eV": 3.29, "resistivity_times_mean_free_path_along_best_axis_1e-16_ohm_m2": 16.8, "resistivity_times_mean_free_path_along_worst_axis_1e-16_ohm_m2": 147}, "ground_state": {"method": "r²SCAN", "program": "dft", "energy_above_hull_meV_per_atom": 97, "magnetic_order": "antiferromagnetic"}, "notes_on_the_results": {"notes": ["The plasma frequency is 3.29 eV along a, 3.02 along b and 0.84 along c, with a root mean square of 2.62. On their own k-mesh, these sums have 0.52 states per eV and atom at the Fermi level.", "The resistivity times λ is 16.8 × 10⁻¹⁶ Ω m² along a, 17.3 along b and 147 along c, with a harmonic mean of 24.1."]}, "run_times": {"this_property": ["r²SCAN single point with band energies, 6 runs (12 atoms, 384 k-points, spin-polarised): from 36 s (bands at 320 k-points) to 1.8 min (bands at 109 k-points) on 16 vCPUs, summing to 5.8 min.", "BoltzTraP2, band interpolation and Boltzmann transport, 3 runs (12 atoms, 10 bands): from 3 s (109 irreducible k-points) to 7 s (788 irreducible k-points) on 4 vCPUs (AMD EPYC), summing to 14 s.", "Together these used 93 vCPU-minutes."]}}